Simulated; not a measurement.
{"formula": "Tl2YAcS4", "space_group": "P2/m", "property": "band gap", "method": {"name": "HSE06, without phonons or spin–orbit coupling, but for the values that name the coupling", "program": "dft", "known_error": "In our tests on 56 compounds of Tl, Pb or Bi, HSE06 without spin–orbit coupling missed the measured gap by 0.5 eV on average, and was usually too wide."}, "notes": ["The change that spin–orbit coupling makes to the gap is from HSE06 made self-consistent with it.", "In our tests on 16 gaps under 4 eV, HSE06 with the coupling was 0.2 eV narrower than measured on average, and it can be 1 eV narrower in an ionic crystal.", "Coordinates of k are in the reciprocal axes of the conventional cell."], "structure": {"cell": {"a": 7.297, "b": 4.196, "c": 7.784, "beta": 108.04}, "sites": [["Tl", "1a", 0, 0, 0], ["Tl", "1e", 0.5, 0.5, 0], ["Y", "1f", 0, 0.5, 0.5], ["Ac", "1g", 0.5, 0, 0.5], ["S", "2m", 0.2174, 0, 0.7031], ["S", "2n", 0.2432, 0.5, 0.2896]], "relaxed_in": "r²SCAN+rVV10", "starting_structure": "a calculated one from the Alexandria database"}, "values": {"band_gap_eV": 2.24, "gap_type": "indirect", "valence_top_at": "zone-boundary point k = (0, 0, 0.5)", "conduction_bottom_at": "zone-boundary point k = (0.5, 0.5, −0.5)", "least_direct_gap_eV": 2.6, "least_direct_gap_at": "zone-boundary point k = (0, 0, 0.5)", "band_gap_with_spin_orbit_eV": 2.09, "least_direct_gap_with_spin_orbit_eV": 2.49}, "ground_state": {"method": "r²SCAN+rVV10", "program": "dft", "energy_above_hull_meV_per_atom": 50, "band_gap_eV": 1.88, "band_gap_with_spin_orbit_eV": 1.72, "magnetic_order": "none"}, "run_times": {"this_property": ["HSE06 single point with band energies (8 atoms, 48 k-points, bands at 5 k-points): 25 s on 16 vCPUs (Intel Xeon).", "HSE06 single point (8 atoms, 16 k-points): 9 s on 16 vCPUs (Intel Xeon).", "HSE06+SOC single point (8 atoms, 16 k-points): 2.4 min on 16 vCPUs (AMD EPYC).", "Together these used 47 vCPU-minutes."]}}